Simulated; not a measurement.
{"formula": "BaIrZnAl2", "space_group": "P4/mmm", "property": "Mössbauer parameters", "of": {"nucleus": "193Ir"}, "method": {"name": "r²SCAN", "program": "dft", "known_error": "These runs use the DFT code's usual PAW data, as the ground state did."}, "notes": ["The hyperfine field rests on the calculated magnetic order, leaves out its orbital and dipolar parts, which can be as large, and isn't given as a value. It has hardly been tested at this nucleus, and may be several times off.", "Spin–orbit coupling is left out, which can move the gradients at and beside Ir. In our tests it moved some heavy elements' by next to nothing, and Bi's in Bi₂Se₃ by over half.", "The gradients are those of the magnetic state, whose order, uneven filling of the orbitals or slight distortion can give a site a gradient or an asymmetry that the structure's symmetry forbids."], "caution": "The crystal's structure or ground state is in some doubt; see the notes after the results.", "structure": {"cell": {"a": 4.785, "c": 4.971}, "sites": [["Ba", "1a", 0, 0, 0], ["Ir", "1d", 0.5, 0.5, 0.5], ["Zn", "1c", 0.5, 0.5, 0], ["Al", "2e", 0, 0.5, 0.5]], "relaxed_in": "r²SCAN", "starting_structure": "a calculated one from the Alexandria database"}, "values": {"sites": {"Ir": {"isomer_shift_mm_per_s": 0.67, "quadrupole_splitting_mm_per_s": -0.41, "Vzz_1e21_V_per_m2": -2.65, "asymmetry": 0, "Vzz_axis": "along c (towards a neighbouring Zn)", "contact_hyperfine_field_T": null}}}, "ground_state": {"method": "r²SCAN", "program": "dft", "energy_above_hull_meV_per_atom": 67, "magnetic_order": "ferromagnetic"}, "notes_on_the_results": {"notes": ["The parameters are for atoms at rest. Velocities are for the γ ray of 73 keV. The splitting has the sign of eQVzz, for the ground level's tabulated quadrupole moment Q of +751 mb (Stone, IAEA, INDC(NDS)-0833, 2021).", "At Ir, a coarser mesh of k-points changes the quadrupole splitting by 0.06 mm/s.", "At Ir the calculation gives a contact hyperfine field of −3.2 T, counted as positive along the crystal's net spin moment.", "By Löwdin's projections in the DFT code, Ir's d orbitals hold 8.28 electrons, and dxy + dx²−y² − (dxz + dyz)/2 − dz² is −0.11, with z along the axis of Vzz. These counts move charge from anions to cations, so they compare only between sites with like neighbours, and to about 0.03 electron. A positive imbalance makes Vzz more positive, but uneven p orbitals, which aren't counted, often outweigh it.", "The isomer shift is against Ir metal, from the density at the nucleus by a straight line that is fitted to the measured shifts of 7 sites. So few sites make the known error itself unsure, and five of them are complex ions, which we calculated in salts of our own choice.", "The remaining notes are on the crystal's structure and ground state.", "DFT often gives a metal weak moments that the real one lacks, so this one's may not be real."]}, "run_times": {"this_property": ["r²SCAN single point with electric field gradients (5 atoms, 3,528 k-points, spin-polarised): 88 s on 4 vCPUs (Intel Xeon).", "r²SCAN single point with electric field gradients on a coarser k-mesh as a check (5 atoms, 1,600 k-points, spin-polarised): 68 s on 4 vCPUs (Intel Xeon).", "r²SCAN single point (5 atoms, 768 k-points, spin-polarised): 95 s on 4 vCPUs (Intel Xeon).", "Together these used 17 vCPU-minutes."]}}